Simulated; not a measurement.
{"film": "NbSi2", "face": "NbSi₂(10-12)", "precursor": "NbF5", "co_reactants": ["SiH2Cl2"], "about": "A calculated cycle of thermal atomic layer deposition (ALD), in growth on one face of the film itself, so it says nothing of nucleation on another material. Its values are calculated, and use a measurement only where they say so. The precursor and the process may never have been tried, and volatility wasn't calculated. * marks an adsorbed species, (g) a gas and (s) a solid. Formulas show which atoms are joined, and no multiple bonds.", "caveat": "In rev-vdW-DF2's tests of this slab with Cl, CO and an adatom, a finer k-mesh than the energies' moved an energy of adsorption by up to 0.006 eV (0.5%), a wider cell (where the site was the same) by 0.01 eV (1.0%), and more held layers by 0.03 eV (2.5%), where the percentages are of those energies' mean size.", "series": ["Thermal ALD on NbSi₂(10-12) with SiH2Cl2, in which the metal's precursor changes", "Thermal ALD on NbSi₂(10-12) from NbF5, in which the co-reactant changes", "Thermal ALD from NbF5 and SiH2Cl2, in which the film or its face changes"], "conditions": "NbF5 at 10 Pa for 2 s, then SiH2Cl2 at 100 Pa for 10 s, each followed by 5 s in vacuum. Single NbF5 units are in equilibrium with larger molecules, which are taken to land as such units with no barrier.", "method": {"slab": "The slab was cut from the crystal at rev-vdW-DF2's lattice (a = 4.810, c = 6.607 Å), and is 7.6 Å thick, with its lowest 52% of atoms held and Si outermost. In rev-vdW-DF2 it had the lowest surface energy, by only 1 to 3%, of 24 endings of 6 low-index faces that aren't polar, each in its smallest cell, at chemical potentials midway between those of the film's equilibria with its two neighbouring solids.", "dft": "Plane-wave PAW DFT in our DFT code. Each adsorbed fragment and each step was calculated alone on a slab about 11 to 14 Å wide. Learned potentials proposed poses and paths, and rev-vdW-DF2 gave the structures and the adsorbates' harmonic vibrations. r²SCAN+rVV10, optB88-vdW and RPBE are single points on those. optB88-vdW is close kin to rev-vdW-DF2, so their agreement shows little. RPBE has no dispersion, and can leave a molecule unbound on those structures, which acts as a false barrier to its landing, so its kinetics means little for bulky precursors.", "network": "The steps were listed by rule: the loss of each ligand, the scissions of small fragments, chosen transfers of H and of ligands, and the ways to volatile products. A step outside that list may be faster. A metal complex or silane that any of our cycles doses is taken only in the pose in which it lands, even where a step makes it on the face. Some have a form that is lower by 0.2 to about 2 eV, so such a step can be far too slow.", "rates": "Harmonic transition-state theory, on the adsorbates' own modes less a saddle's lowest, with those under 50 cm⁻¹ raised to that, and ideal gases with their full entropy. There's no tunnelling, and equivalent paths count once. Diffusion and a molecule's landing in its adsorbed state are assumed to have no barrier. An atom joins or leaves a solid, with no barrier, as a bare adatom. On a flat face a lone one usually lies well above the solid, so the last ligand may leave more easily at a real step or island. A metal atom can also do so with one of the face's O, as at a kink, and in a further run with one halogen. Either can give etching, which may or may not be real. Where DFT's layers of a compound film's own elements, or of Al or Zn, gather into islands, atoms also pass straight between those and the solids, which can speed etching as well as growth, though a step's values are a lone adatom's. Other atoms first have to leave theirs.", "simulation": "Our own mean-field rate equations, with 15 sites a nm² and nothing fitted to measurements, ran from the clean face for up to 100 cycles. Residues can go on building up for thousands, so even a growth that isn't marked as still changing may later fall, or stop. By-products never return, one with a metal, Si or B but no C or H leaves no faster than its vapour pressure in that functional allows (where it isn't also a reactant, and the calculated solids and 100 Pa of O2 can make it up; RPBE's is often many powers of ten above the others', and can give false etching), and the face keeps its structure. In a cycle, residues stay on top and block the face, and a solid that their chemical potentials favour is only noted. The precursor was also run by itself, on the steps that all its cycles on this face share, and once more with its metal's carbides, nitrides, oxides and phosphides free to grow and one atomic layer of the film within reach. Any carbon of its own can also become graphite, with no barrier, in a third such run, and in no other. In those three its own O, and its N except on a nitride, are crowded as its other fragments are. No other solid has a surface of its own, so the model can miss the growth of an oxide that ends a real window. The cycles ended sooner only where they repeated exactly, or were very slow to integrate. Any others are marked as still changing if their deposit varied by over 5% plus 0.005 atoms a nm² in the last 30, unless they swing. A swing's mean can depend on the time steps. The metal and each calculated compound of the film's two elements can grow, with no barrier to nucleation or to mixing, though a bare metal atom reaches a compound only through its pure solid, and one atomic layer of the earlier film can react in each cycle, or in the whole of a reactant's run by itself. Many windows rest on that depth. Si or B that nothing takes up stays adsorbed, so its dose limits itself by assumption. Bare foreign adatoms that are under 1e-20 a site name no solid, unless the face also holds islands of them, or bare carbon chains.", "crowding": "A fragment's binding weakens as in DFT's layers of it, or of one with the same two or more atoms other than H, and steeply beyond the densest, which a small cell can make too sharp for a large ligand. Any other, and NH3, is raised by the layer's spreading pressure times its van der Waals footprint, and if it's volatile by at most its binding. Any attraction in DFT's layers is left out, unless single atoms gather into islands. A gas with a calculated vapour pressure counts as volatile above 1e-4 Pa, a sharp switch that can itself start or stop the growth. Only this cycle's own layers lend their curves, so another cycle on this face may crowd the same fragment differently. A molecule that may lie on top of the layer takes almost no room, so one that evaporates slowly can pile up past a layer. A metal complex's saddle is raised as its reactants are, and any other by the mean of its two sides. There are no hydrogen bonds between unlike species, so NH3 and H2O are hindered too much. In 5678 of our rev-vdW-DF2 calculations of a fragment or a saddle in a layer of another, made after this rule was chosen, the mean rise was 0.52 eV, and 0.80 eV by this rule, whose mean error was 0.50 eV (77% of the rises' mean size). 40% of those layers were of O, CO, Cl or F, and 75% on pure metals. A full layer can jam, since a step's products need their whole size in it, which can give a false lack of growth. Growth can be very sensitive to those sizes: making one residue 7% smaller cut one cycle's a hundredfold, and giving fragments that differ only in H their own sizes, in place of one, moved some onsets by over 200 K, in several functionals alike. The model also assumes that H crowds only H, that bare metal atoms crowd only each other, that a co-reactant's own O, N, halogen, Si, B, Al or Zn species crowd only each other (but for O beside a halide or oxide precursor), and that all the rest crowd each other. In DFT's layers those groups do crowd each other. The assumption stands in for a real layer's defects and for reactions on top of it, so the groups' amounts can add up to more than a real face holds. One further run has a single group."}, "checks_against_measurements": ["This model missed our pass mark against published processes (70% of each outcome right, and temperatures within 50 K, better than guessing their median and 75% in order). So did an earlier version, whose cases guided its changes. It ran at its own doses, on flat faces, and is fitted to no case, but wasn't built blind to any. Growth counted, self-limited or not, at any temperature that the paper tried, unless one foreign solid stayed favoured. The figures are rev-vdW-DF2's. Its new cases are too few for a pass. Of 6 processes that grew the metal, it grew it in 3, but all of those are just old cases with one more dose. In 6 that grew an oxide or a nitride, it grew no metal, but nothing else either. For 7 precursors, its temperatures of decomposition were a mean 219 K from the published ones (42% of the absolute temperature; +162 K with its sign), or 120 K (23%; +40 K) if their carbon can become graphite, against 85 K for guessing their median. Many of the published ones are only upper bounds, and one is disputed. On the old cases, which are no test of the changes, it grew the metal in 19 of the 24 that did (RPBE in 4, and rev-vdW-DF2 in 2 if every adsorbate crowds every other), and wrongly in 3 of the 11 that didn't. It was off by 78 K (16%; +58 K) in 18 lowest reported temperatures of growth, against 47 K for guessing, and by 267 K (50%; +255 K) in 8 of decomposition, or 126 K (24%; +37 K) with graphite, against 86 K. Temperatures outside 50 to 650 °C count as those ends, and without graphite 9 of the 15 precursors didn't decompose below 650 °C. Most of the processes that grew the metal burn the ligands of Ru, Rh or Ir, and none confirms the model's growth from a chloride, or of a silicide or an aluminide.", "Against the tabulated enthalpies of 26 whole reactions of 12 precursors (halides, carbonyls and RuO₄), for each molecule of precursor, the mean absolute error was 1.57 eV (47% of the mean size) in rev-vdW-DF2, 1.59 (47%) in r²SCAN+rVV10, 1.94 (57%) in optB88-vdW and 1.76 (52%) in RPBE. Every one was too far uphill in every method, so the methods' spread doesn't show this error. VASP repeated three of them in all but RPBE, and was a further 0.05 to 0.36 eV uphill (2% to 13% of the error). In rev-vdW-DF2, 93 differences between them of over 0.3 eV (5.1 on average) were 15% off, and 95% had the right sign. So rev-vdW-DF2 missed our pass mark (0.5 eV and 15%). For 3 that burn two precursors' ligands, the mean absolute error was 5.53 eV (8.9% of the mean size) in rev-vdW-DF2, 4.46 (7.1%) in r²SCAN+rVV10, 5.67 (9.1%) in optB88-vdW and 4.88 (7.8%) in RPBE. So rev-vdW-DF2 missed our pass mark (the same).", "Against 15 barriers of small molecules on Ru, Rh, Ir and NiAl, derived from measurements (three are those of functionals that match molecular beams, one of them RPBE), the mean absolute error was 0.41 eV (46% of the mean size) in rev-vdW-DF2, 0.50 (55%) in r²SCAN+rVV10, 0.35 (39%) in optB88-vdW and 0.16 (18%) in RPBE. On average rev-vdW-DF2 put the 7 from the gas 0.56 eV (77%) too low, the 5 splittings on the surface 0.29 eV (31%) too low and the 3 recombinations 0.28 eV (22%) too high. In rev-vdW-DF2, 29 differences between them of over 0.2 eV (0.87 on average) were 58% off, and 86% had the right sign. So rev-vdW-DF2 missed our pass mark (0.2 eV and 25%, with differences under 50% off and 85% right in sign). RPBE met it. Trends between faces are barely tested. No measured case had a halogen, a precursor or a large ligand, or was on Mo or a silicide.", "Against 9 binding energies of H, O and small molecules on Ru, Rh and Ir, derived from measurements, the mean absolute error was 0.33 eV (29% of the mean size) in rev-vdW-DF2, 0.49 (43%) in r²SCAN+rVV10, 0.33 (29%) in optB88-vdW and 0.29 (25%) in RPBE. In rev-vdW-DF2, all of them were too strong. RPBE's error is mostly that of NH₃ and two alkanes, which it binds too weakly or not at all. In rev-vdW-DF2, 7 differences between them of over 0.2 eV (0.61 on average) were 25% off, and 100% had the right sign. So rev-vdW-DF2 missed our pass mark (0.2 eV and 25%, with differences under 50% off and 85% right in sign). Trends between faces are barely tested. No measured case had a halogen, a precursor or a large ligand, or was on Mo or a compound."], "this_network": {"fragments": 50, "steps": {"with a saddle": 64, "with no saddle on their lowest proposed path": 2, "with an estimated top": 2, "dropped, since a fragment of theirs falls apart by itself": 2}, "layers": 9}, "how_steps_are_given": "Each functional's list is the reaction energy and the barrier (electronic, in eV), and log10 of the rate constant per second at 200, 300 and 400 °C. All are for the bare face, and count from reactants that lie apart, so crowding changes them. A rate is the constant times each reactant's coverage, and a landing's is for one site at its dose's pressure. The bonds and the prefactor are rev-vdW-DF2's, and the prefactor goes with the electronic barrier at 300 °C. The lists of fastest steps rank only scissions, chosen transfers and desorption, and not additions or most other reverse steps, which may be faster.", "cycle": {"simulation": "rev-vdW-DF2's at 325 °C", "outcome": "self-limited growth; a dose converts or removes nearly all of the main solid within reach, so the amounts may depend on that assumed depth", "its last cycle's balance for each Nb atom, to two figures, without traces but with side reactions, which an endless supply of gas can make huge": "2.1 NbF5(g) + 1500 SiH2Cl2(g) → NbSi2(s) + 0.83 NbCl5(g) + 0.2 NbCl4(g) + 0.22 SiCl4(g) + 2.1 SiF4(g) + 46 SiHCl3(g) + 0.51 SiHF3(g) + 1400 SiCl2(g) + 87 SiH3Cl(g) + 1300 H2(g) + 45 HCl(g)", "route": "One closed route along that cycle's net flows, for one unit of NbSi2. Others run beside it, so its net reaction needn't be the balance.", "net": {"reaction": "NbF5(g) + 13/4 SiH2Cl2(g) → NbSi2(s) + 5/4 SiF4(g) + 13/2 HCl(g)", "electronic energy, and free energy at 200, 300 and 400 °C with each gas at 1 bar, in eV": {"rev-vdW-DF2": [1.4, -0.45, -0.82, -1.18], "r²SCAN+rVV10": [1.43, -0.42, -0.78, -1.15], "optB88-vdW": [2.12, 0.27, -0.1, -0.47], "RPBE": [1.89, 0.04, -0.33, -0.7]}, "agreement": "The functionals agree on the sign at 300 °C, where they differ by up to 0.72 eV, or 142% of its mean size.", "by_other_methods": {"about": "Enthalpy at 298 K, partly from measurement. The gases and the solid's free atoms are in each method, in Gaussians, with rev-vdW-DF2's vibrations. The atoms condense by their elements' measured enthalpies of sublimation (CRC Handbook, 2000), and a compound forms from its elements in rev-vdW-DF2. It has no spin–orbit coupling, whose lowering of a heavy atom would put deposition further downhill. No rate or simulation uses it. Against the tabulated enthalpies of 12 reductions of gaseous halides and oxides by H₂, the mean absolute error was 0.46 eV (20% of the mean size) in ωB97M-V, 0.55 (23%) in ωB97M(2) and 0.35 (15%) in CCSD(T). So ωB97M-V missed our pass mark (0.5 eV and 15%). On the 26 reactions by which the slabs' methods were checked, the mean absolute error was 0.72 eV (21% of the mean size) in ωB97M-V, 0.85 (25%) in ωB97M(2) and 0.32 (9.4%) in CCSD(T). On the 3 that burn ligands, the mean absolute error was 1.68 eV (2.7% of the mean size) in ωB97M-V, 1.68 (2.7%) in ωB97M(2) and 0.32 (2.1%) in CCSD(T) (on the 1 that gave a value). No scored case had Rh or Ir.", "enthalpy_at_25_°C_eV": {"CCSD(T)": -0.3, "ωB97M-V": 0.35, "ωB97M(2)": 0.4}}}, "doses": [{"dose": "NbF5", "sum": "1.321 NbSi2(s) + NbF5(g) → 0.4643 Nb5Si3(s) + 5/4 SiF4(g)", "steps": [{"step": "NbF5(g) → NbF5*", "rev-vdW-DF2": [-0.71, 0.0, 3.8, 3.7, 3.7], "r²SCAN+rVV10": [-1.01, 0.0, 3.8, 3.7, 3.7], "optB88-vdW": [-0.78, 0.0, 3.8, 3.7, 3.7], "RPBE": [0.67, 0.67, -8.5, -7.1, -6.0]}, {"step": "NbF5* → NbF4* + F*", "rev-vdW-DF2": [-0.71, 0.01, 12.5, 12.6, 12.6], "r²SCAN+rVV10": [-0.67, 0.03, 12.4, 12.5, 12.5], "optB88-vdW": [-0.71, 0.01, 12.5, 12.5, 12.6], "RPBE": [-1.14, 0.0, 13.0, 13.0, 12.9], "bonds_at_the_saddle": "Nb–F 2.71 Å", "log10_prefactor": 12.7}, {"step": "NbF4* → NbF3* + F*", "rev-vdW-DF2": [-0.24, 0.47, 7.4, 8.2, 8.8], "r²SCAN+rVV10": [-0.5, 0.18, 10.5, 10.8, 11.0], "optB88-vdW": [-0.2, 0.45, 7.6, 8.4, 9.0], "RPBE": [0.03, 0.63, 5.6, 6.8, 7.6], "bonds_at_the_saddle": "Nb–F 3.55 Å", "log10_prefactor": 12.4}, {"step": "NbF3* → NbF2* + F*", "note": "Its lowest proposed path had no saddle. Any further barrier is the height of a pose on that path over the lowest one.", "rev-vdW-DF2": [-0.15, 0.08, 11.8, 11.9, 12.0], "r²SCAN+rVV10": [-0.22, 0.22, 10.3, 10.7, 11.0], "optB88-vdW": [-0.13, 0.12, 11.3, 11.6, 11.7], "RPBE": [-0.2, 0.01, 12.6, 12.6, 12.6], "log10_prefactor": 12.6}, {"step": "NbF2* → NbF* + F*", "rev-vdW-DF2": [-0.36, 0.47, 7.7, 8.6, 9.2], "r²SCAN+rVV10": [-0.28, 0.69, 5.4, 6.7, 7.6], "optB88-vdW": [-0.29, 0.52, 7.2, 8.2, 8.9], "RPBE": [-0.41, 0.39, 8.6, 9.3, 9.8], "bonds_at_the_saddle": "Nb–F 3.17 Å", "log10_prefactor": 12.8}, {"step": "NbF* → Nb* + F*", "rev-vdW-DF2": [0.86, 0.86, 3.1, 4.8, 6.0], "r²SCAN+rVV10": [0.6, 0.85, 3.2, 4.7, 5.8], "optB88-vdW": [0.85, 0.85, 3.2, 4.9, 6.0], "RPBE": [1.08, 1.08, 0.8, 2.9, 4.4], "bonds_at_the_saddle": "Nb–F 2.82 Å", "log10_prefactor": 12.4}, {"step": "Nb* → Nb(s)", "reaction_energy_eV": {"rev-vdW-DF2": -0.3, "r²SCAN+rVV10": 0.05, "optB88-vdW": -0.34, "RPBE": -0.16}}, {"step": "SiF4* → SiF4(g)", "times": "5/4", "rev-vdW-DF2": [0.22, 0.22, 12.9, 13.1, 13.1], "r²SCAN+rVV10": [0.26, 0.26, 12.5, 12.8, 13.0], "optB88-vdW": [0.3, 0.3, 12.1, 12.5, 12.7], "RPBE": [-0.08, 0.0, 13.0, 13.1, 13.1], "log10_prefactor": 15.0}, {"step": "SiClF2* → SiF2* + Cl*", "times": "5/4", "rev-vdW-DF2": [-0.27, 0.15, 10.9, 11.2, 11.4], "r²SCAN+rVV10": [-0.33, 0.17, 10.7, 11.0, 11.2], "optB88-vdW": [-0.24, 0.18, 10.5, 10.9, 11.1], "RPBE": [-0.31, 0.2, 10.3, 10.7, 10.9], "bonds_at_the_saddle": "Si–Cl 2.45 Å", "log10_prefactor": 12.5}, {"step": "SiF2* + F* → SiF3*", "times": "5/4", "rev-vdW-DF2": [-0.26, 0.0, 12.9, 12.9, 12.8], "r²SCAN+rVV10": [-0.26, 0.0, 12.9, 12.8, 12.7], "optB88-vdW": [-0.29, 0.0, 12.9, 12.8, 12.8], "RPBE": [-0.35, 0.0, 13.0, 13.1, 13.1], "bonds_at_the_saddle": "Si–F 2.23 Å", "log10_prefactor": 12.9}, {"step": "SiF3* + F* → SiF4*", "times": "5/4", "rev-vdW-DF2": [0.31, 0.95, 2.0, 3.7, 5.0], "r²SCAN+rVV10": [0.27, 0.94, 2.1, 3.9, 5.1], "optB88-vdW": [0.26, 0.91, 2.4, 4.1, 5.3], "RPBE": [-0.02, 0.86, 3.0, 4.6, 5.7], "bonds_at_the_saddle": "Si–F 1.73 Å", "log10_prefactor": 12.1}, {"step": "SiClF* + F* → SiClF2*", "times": "5/4", "rev-vdW-DF2": [-0.26, 0.01, 12.3, 12.3, 12.3], "r²SCAN+rVV10": [-0.19, 0.04, 12.0, 12.1, 12.1], "optB88-vdW": [-0.25, 0.03, 12.2, 12.2, 12.3], "RPBE": [-0.15, 0.0, 12.6, 12.6, 12.5], "bonds_at_the_saddle": "F–Si 2.13 Å", "log10_prefactor": 12.4}, {"step": "SiCl* + F* → SiClF*", "times": "5/4", "rev-vdW-DF2": [0.39, 0.81, 4.2, 5.8, 6.8], "r²SCAN+rVV10": [0.47, 0.98, 2.5, 4.3, 5.6], "optB88-vdW": [0.3, 0.74, 5.0, 6.4, 7.4], "RPBE": [0.24, 0.85, 3.8, 5.4, 6.5], "bonds_at_the_saddle": "F–Si 2.24 Å", "log10_prefactor": 12.9}, {"step": "5/7 NbSi2(s) → 1/7 Nb5Si3(s) + Si*", "times": "13/4", "reaction_energy_eV": {"rev-vdW-DF2": 0.27, "r²SCAN+rVV10": 0.28, "optB88-vdW": 0.15, "RPBE": 0.23}}, {"step": "1/2 Nb(s) + Si* → 1/2 NbSi2(s)", "times": "2", "reaction_energy_eV": {"rev-vdW-DF2": -0.68, "r²SCAN+rVV10": -0.78, "optB88-vdW": -0.56, "RPBE": -0.66}}, {"step": "Cl* + Si* → SiCl*", "times": "5/4", "rev-vdW-DF2": [0.1, 0.79, 4.6, 6.1, 7.1], "r²SCAN+rVV10": [0.1, 1.0, 2.4, 4.3, 5.5], "optB88-vdW": [0.16, 0.87, 3.8, 5.4, 6.5], "RPBE": [0.0, 0.83, 4.2, 5.8, 6.8], "bonds_at_the_saddle": "Si–Cl 2.62 Å", "log10_prefactor": 13.0}]}, {"dose": "SiH2Cl2", "sum": "0.4643 Nb5Si3(s) + 13/4 SiH2Cl2(g) → 2.321 NbSi2(s) + 13/2 HCl(g)", "steps": [{"step": "SiH2Cl2(g) → SiH2Cl2*", "times": "13/4", "rev-vdW-DF2": [-0.94, 0.0, 4.9, 4.9, 4.8], "r²SCAN+rVV10": [-0.94, 0.0, 4.9, 4.9, 4.8], "optB88-vdW": [-0.79, 0.0, 4.9, 4.9, 4.8], "RPBE": [-0.02, 0.0, 1.1, 1.1, 1.2]}, {"step": "SiH2Cl2* → SiHCl2* + H*", "times": "13/4", "rev-vdW-DF2": [-0.41, 0.02, 13.0, 13.1, 13.1], "r²SCAN+rVV10": [-0.52, 0.03, 13.0, 13.1, 13.1], "optB88-vdW": [-0.5, 0.04, 13.0, 13.1, 13.1], "RPBE": [-0.42, 0.03, 13.0, 13.1, 13.1], "bonds_at_the_saddle": "Si–H 1.95 Å", "log10_prefactor": 13.3}, {"step": "SiHCl2* → SiCl2* + H*", "times": "13/4", "rev-vdW-DF2": [0.28, 11.2, 11.6, 11.9], "r²SCAN+rVV10": [-0.22, 0.41, 9.7, 10.4, 10.9], "optB88-vdW": [-0.19, 0.41, 9.7, 10.4, 10.9], "RPBE": [-0.26, 0.33, 10.6, 11.1, 11.5], "bonds_at_the_saddle": "Si–H 2.16 Å", "log10_prefactor": 14.0}, {"step": "SiCl2* → SiCl* + Cl*", "times": "13/4", "rev-vdW-DF2": [-0.88, 10.2, 10.6, 10.9], "r²SCAN+rVV10": [-0.96, 0.3, 9.2, 9.8, 10.2], "optB88-vdW": [-0.76, 0.31, 9.1, 9.7, 10.1], "RPBE": [-0.69, 0.27, 9.6, 10.1, 10.4], "bonds_at_the_saddle": "Si–Cl 2.34 Å", "log10_prefactor": 12.4}, {"step": "SiCl* → Cl* + Si*", "times": "13/4", "rev-vdW-DF2": [-0.1, 0.69, 5.3, 6.6, 7.5], "r²SCAN+rVV10": [-0.1, 0.89, 3.1, 4.8, 5.9], "optB88-vdW": [-0.16, 0.71, 5.1, 6.4, 7.3], "RPBE": [0.0, 0.83, 3.8, 5.3, 6.4], "bonds_at_the_saddle": "Si–Cl 2.62 Å", "log10_prefactor": 12.6}, {"step": "1/7 Nb5Si3(s) + Si* → 5/7 NbSi2(s)", "times": "13/4", "reaction_energy_eV": {"rev-vdW-DF2": -0.27, "r²SCAN+rVV10": -0.28, "optB88-vdW": -0.15, "RPBE": -0.23}}, {"step": "Cl* + H* → HCl*", "times": "13/2", "rev-vdW-DF2": [1.67, 1.72, -4.6, -1.4, 0.9], "r²SCAN+rVV10": [1.86, 1.88, -6.3, -2.8, -0.3], "optB88-vdW": [1.62, 1.7, -4.4, -1.2, 1.0], "RPBE": [1.36, 1.48, -2.0, 0.8, 2.7], "bonds_at_the_saddle": "Cl–H 1.36 Å", "log10_prefactor": 13.7}, {"step": "HCl* → HCl(g)", "times": "13/2", "rev-vdW-DF2": [0.23, 0.23, 11.8, 12.1, 12.3], "r²SCAN+rVV10": [0.23, 0.23, 11.9, 12.1, 12.3], "optB88-vdW": [0.27, 0.27, 11.4, 11.8, 12.0], "RPBE": [-0.02, 0.0, 13.0, 13.1, 13.1], "log10_prefactor": 14.1}]}]}, "competing_reactions": {"fastest_steps_of_each_reactant_and_ligand": {"NbF5*": [{"step": "NbF5* → NbF4* + F*", "values": "as above"}, {"step": "NbF5* → NbF5(g)", "rev-vdW-DF2": [0.71, 0.71, 10.6, 11.8, 12.6], "r²SCAN+rVV10": [1.01, 1.01, 7.4, 9.1, 10.3], "optB88-vdW": [0.78, 0.78, 9.9, 11.1, 12.0], "RPBE": [-0.67, 0.0, 13.0, 13.1, 13.1], "log10_prefactor": 18.0}, {"step": "NbF5* + Si* → NbF4* + SiF*", "rev-vdW-DF2": [-1.01, 0.63, 6.3, 7.4, 8.2], "r²SCAN+rVV10": [-0.95, 0.82, 4.2, 5.7, 6.8], "optB88-vdW": [-0.9, 0.73, 5.1, 6.5, 7.4], "RPBE": [-1.53, 0.64, 6.2, 7.3, 8.2], "bonds_at_the_saddle": "Nb–F 2.02 Å, F–Si 2.27 Å", "log10_prefactor": 12.9}], "SiH2Cl2*": [{"step": "SiH2Cl2* → SiHCl2* + H*", "values": "as above"}, {"step": "SiH2Cl2* → SiH2Cl* + Cl*", "rev-vdW-DF2": [-0.71, 10.3, 10.7, 10.9], "r²SCAN+rVV10": [-0.79, 0.19, 10.5, 10.8, 11.1], "optB88-vdW": [-0.64, 0.26, 9.8, 10.3, 10.6], "RPBE": [-0.6, 10.3, 10.7, 11.0], "bonds_at_the_saddle": "Cl–Si 2.58 Å", "log10_prefactor": 12.5}, {"step": "SiH2Cl2* → SiH2Cl2(g)", "rev-vdW-DF2": [0.94, 0.94, 7.1, 8.7, 9.9], "r²SCAN+rVV10": [0.94, 0.94, 7.1, 8.8, 9.9], "optB88-vdW": [0.79, 0.79, 8.7, 10.1, 11.0], "RPBE": [0.02, 0.02, 13.0, 13.1, 13.1], "log10_prefactor": 17.0}]}, "the_precursor_alone": {"about": "One dose and purge of the precursor on the clean face at 400 °C, in rev-vdW-DF2's simulation.", "gases_given_off_less_taken_up_per_nm2": {"NbF5(g)": -7.3, "SiF4(g)": 6.3, "NbF4(g)": 1.7, "SiF2(g)": 0.047}, "left_on_each_nm2": {"NbF*": 4.5, "F*": 0.35}, "one_of_its_routes": "0.1786 NbSi2(s) + NbF5(g) → 0.03571 Nb5Si3(s) + NbF4(g) + 1/4 SiF4(g)", "steps": [{"step": "NbF5(g) → NbF5*", "values": "as above"}, {"step": "NbF5* → NbF4* + F*", "values": "as above"}, {"step": "NbF4* → NbF4(g)", "rev-vdW-DF2": [2.17, 2.17, -4.8, -0.9, 1.7], "r²SCAN+rVV10": [2.27, 2.27, -5.9, -1.9, 0.9], "optB88-vdW": [2.2, 2.2, -5.1, -1.2, 1.5], "RPBE": [1.26, 1.26, 4.9, 7.0, 8.5], "log10_prefactor": 18.1}, {"step": "5/7 NbSi2(s) → 1/7 Nb5Si3(s) + Si*", "times": "1/4", "values": "as above"}, {"step": "Si* + F* → SiF*", "times": "1/4", "rev-vdW-DF2": [-0.3, 0.96, 2.9, 4.7, 5.9], "r²SCAN+rVV10": [-0.28, 1.02, 2.3, 4.2, 5.5], "optB88-vdW": [-0.19, 1.04, 2.1, 4.0, 5.4], "RPBE": [-0.39, 1.03, 2.2, 4.1, 5.4], "bonds_at_the_saddle": "F–Si 2.00 Å", "log10_prefactor": 13.2}, {"step": "SiF* + F* → SiF2*", "times": "1/4", "rev-vdW-DF2": [0.26, 0.7, 5.3, 6.6, 7.6], "r²SCAN+rVV10": [0.33, 0.83, 3.9, 5.5, 6.6], "optB88-vdW": [0.16, 0.69, 5.5, 6.8, 7.7], "RPBE": [0.17, 0.77, 4.7, 6.1, 7.1], "bonds_at_the_saddle": "F–Si 1.93 Å", "log10_prefactor": 12.8}, {"step": "SiF2* + F* → SiF3*", "times": "1/4", "values": "as above"}, {"step": "SiF3* + F* → SiF4*", "times": "1/4", "values": "as above"}, {"step": "SiF4* → SiF4(g)", "times": "1/4", "values": "as above"}]}, "by_thermodynamics": {"about": "Each reactant's most favourable overall reaction by itself or with the film, whatever its rate, among the calculated solids and this network's gases, by rev-vdW-DF2's free energy at 300 °C.", "NbF5": {"reaction": "1.321 NbSi2(s) + NbF5(g) → 0.4643 Nb5Si3(s) + 5/4 SiF4(g)", "electronic energy, and free energy at 200, 300 and 400 °C with each gas at 1 bar, in eV": {"rev-vdW-DF2": [-1.81, -1.79, -1.79, -1.8], "r²SCAN+rVV10": [-2.28, -2.26, -2.26, -2.26], "optB88-vdW": [-1.94, -1.92, -1.92, -1.92], "RPBE": [-1.56, -1.54, -1.54, -1.54]}, "agreement": "The functionals agree on the sign at 300 °C, where they differ by up to 0.72 eV, or 38% of its mean size."}, "SiH2Cl2": {"reaction": "SiH2Cl2(g) → 1/2 Si(s) + 1/2 SiCl4(g) + H2(g)", "electronic energy, and free energy at 200, 300 and 400 °C with each gas at 1 bar, in eV": {"rev-vdW-DF2": [-0.11, -0.29, -0.31, -0.35], "r²SCAN+rVV10": [-0.09, -0.27, -0.3, -0.33], "optB88-vdW": [-0.08, -0.26, -0.29, -0.32], "RPBE": [0.05, -0.13, -0.16, -0.19]}, "agreement": "The functionals agree on the sign at 300 °C, where they differ by up to 0.15 eV, or 57% of its mean size."}}, "decomposition_in_the_gas": {"method": "Single points in Gaussian bases in our DFT code, on PBE0-D3(BJ) structures, for the single steps that a search with the learned potential OrbMol-v2 found likeliest. Saddles have transition-state theory's rates, and bonds that break without one a ceiling, from rejoining at every collision. The rates are for 10 Pa of the vapour in 100 Pa of N2, and are forward ones alone, so less is lost where the products rejoin. Surfaces, chains and routes of several steps aren't counted, and can be far faster. Against 5 measured rates of silanes' and aluminium alkyls' eliminations at high pressure, the rates were off by a mean factor of 18.1 in ωB97M-V, 19.8 in PBE0-D3(BJ) and 86.0 in r²SCAN-D4. As free-energy barriers, in ωB97M-V, 8 differences between them of over 0.2 eV (0.68 on average) were 29% off, and 100% had the right sign. So ωB97M-V missed our pass mark (tenfold, with differences under 50% off and 85% right in sign). No transition metal's rate was checked, nor the slowing at low pressure. These rates aren't in the simulation.", "NbF5": {"fastest_at_400_°C": "NbF5 → NbF4 + F", "doubts": ["Some of these results are doubtful; see the notes after them."], "log10 of a ceiling on the calculated channels' forward rate per second at 200, 300 and 400 °C": {"ωB97M-V": [-38.3, -28.5, -21.6], "PBE0-D3(BJ)": [-37.7, -28.0, -21.2], "r²SCAN-D4": [-41.2, -30.9, -23.7], "ωB97M(2)": [-39.0, -29.1, -22.1], "CCSD(T)": [-38.6, -28.7, -21.8]}, "notes_on_the_results": {"doubts": ["The splitting of Nb2F10 or Nb3F15 isn't counted as decomposition. In ωB97M-V, 25.3% of the formula units in 10 Pa are single NbF5 at 100 °C, and 100% at 400 °C. The total lacks their reactions with each other, and the oligomers' own channels."]}}, "SiH2Cl2": {"fastest_at_400_°C": "SiH2Cl2 → SiHCl + HCl", "log10 of the calculated channels' forward rate per second at 200, 300 and 400 °C": {"ωB97M-V": [-18.9, -13.3, -9.4], "PBE0-D3(BJ)": [-17.4, -12.1, -8.4], "r²SCAN-D4": [-18.2, -12.7, -8.9], "ωB97M(2)": [-19.7, -14.0, -10.0], "CCSD(T)": [-19.3, -13.6, -9.7]}}}}, "simulated_growth": {"about": "Simulated every 25 °C. Growth is the metal's atoms a nm² in the last cycle, and counts from 0.15. It's unlimited, as in chemical vapour deposition, if it's over 30 or if a dose of the precursor by itself still deposits over a quarter as much after 200 to 1,900 s of it, on the shared steps, which lack any traps or routes that this cycle's add. That deposit may then still be changing, by tenfold or more. What one reactant deposits otherwise is named at about that share, and etching is a net loss of the metal. Such rates assume an endless supply of gas. Self-limited growth needn't be saturated, since the cycle may clear the residues that stop a reactant by itself. A window is where growth is self-limited, the metal's share of the deposit is within 9 at.% of the film's, the precursor doesn't go on depositing with its residues, and no foreign solid is named. One is named only if it's favoured at the end of every dose (in unlimited growth, of the precursor's), among the elements and the incomplete set of compounds, nearly all binary, that were calculated. The face also has to hold over one atom a nm² of each of its foreign elements, even if only in whole ligands, so a solid may be favoured within a window too. Of several, the one that gains most for each of its atoms is named, though another may be more stable. Where the cycles swing, and no solid passes that test in all of them, one that passes it in over half of them is named. All four functionals put every checked deposition from a halide, a carbonyl or RuO4 too far uphill, by about half of its enthalpy's mean size, so a lack of growth, or etching, may be false even where they agree.", "doubt": "At 150 and 200 to 225 °C in r²SCAN+rVV10; 150 to 200 °C in optB88-vdW the cycles don't settle, but swing, and their mean is given. Such swings need the model's uniform layer, and may not be real. In rev-vdW-DF2 at 225 to 400 °C a dose converts or removes nearly all of the main solid in the one layer within reach, so with a deeper reach it might go on. Near or below the simulated amounts of Cl* and F*, DFT's layers rebuild the face or react, so their saturation is unsure, and a real face may go on reacting. Whether rev-vdW-DF2 has a window rests on which adsorbates are assumed to crowd each other.", "rev-vdW-DF2": {"outcomes": {"50 to 100 °C": "no growth of NbSi2, with solid Nb3Cl8 favoured", "125 to 200 °C": "self-limited growth, off the film's composition", "225 to 650 °C": "self-limited growth; a dose converts or removes nearly all of the main solid within reach, so the amounts may depend on that assumed depth"}, "°C": [100, 150, 200, 250, 300, 350, 400], "Nb in a cycle": [0.014, 0.53, 2.1, 3.9, 3.4, 2.9, 2.8], "Si in a cycle": [0, 0.32, 1.9, 7.8, 6.8, 5.8, 5.5], "Nb from the precursor alone": [-0.011, -0.01, -0.03, -0.033, -0.031, -0.061, "etches all within reach"], "at_100_°C_where_the_cycles_give_no_growth": {"left_on_each_nm2": {"F*": 14, "Cl*": 6.6, "H*": 2.7}, "most_limiting_step": "2 H* → H2*, in the dose and purge of SiH2Cl2. Its barrier on the bare face is 1.35 eV. Made ten times faster both ways, it raises the growth a few cycles later from 0.014 to 0.036, the most of 25 tried that pile up no residue. Over the last 20 of 200 more cycles the mean growth is 0.14 with that haste, and 0.00016 without."}}, "r²SCAN+rVV10": {"outcomes": {"50 to 100 °C": "no growth of NbSi2, with solid Nb3Cl8 favoured", "125 to 150 °C": "no growth of NbSi2", "175 to 225 °C": "self-limited growth, off the film's composition", "275 to 525 °C": "self-limited growth; a dose converts or removes nearly all of the main solid within reach, so the amounts may depend on that assumed depth", "550 to 650 °C": "etching; a dose converts or removes nearly all of the main solid within reach, so the amounts may depend on that assumed depth"}, "°C": [100, 150, 200, 250, 300, 350, 400], "Nb in a cycle": [0, 0.033, 0.88, 3.5, 6.4, 5.6, 4.8], "Si in a cycle": [0, 0.019, 0.59, 7.0, 13, 11, 9.6], "Nb from the precursor alone": [0, -0.068, -0.03, -0.043, -0.099, "etches all within reach", "etches all within reach"], "where_the_layer_swings_from_cycle_to_cycle_so_that_the_last_ones'_mean_is_given": "150 and 200 to 250 °C", "at_150_°C_where_the_cycles_give_no_growth": {"left_on_each_nm2": {"H*": 3.7, "NbF*": 3.3, "NbCl3*": 2.7, "F*": 1.3}}}, "optB88-vdW": {"outcomes": {"50 to 100 °C": "no growth of NbSi2, with solid Nb3Cl8 favoured", "125 to 200 °C": "self-limited growth, off the film's composition", "225 °C": "self-limited growth, off the film's composition; a dose converts or removes nearly all of the main solid within reach, so the amounts may depend on that assumed depth", "250 to 525 °C": "self-limited growth; a dose converts or removes nearly all of the main solid within reach, so the amounts may depend on that assumed depth", "550 to 650 °C": "etching; a dose converts or removes nearly all of the main solid within reach, so the amounts may depend on that assumed depth"}, "°C": [100, 150, 200, 250, 300, 350, 400], "Nb in a cycle": [0, 0.43, 1.1, 3.3, 2.7, 2.5, 2.1], "Si in a cycle": [0, 0.26, 1.1, 6.6, 5.4, 4.9, 4.2], "Nb from the precursor alone": [-0.0051, -0.05, -0.052, -0.032, -0.051, "etches all within reach", "etches all within reach"], "still_changing_in_the_last_cycle": "100 °C", "where_the_layer_swings_from_cycle_to_cycle_so_that_the_last_ones'_mean_is_given": "150 to 200 °C", "at_100_°C_where_the_cycles_give_no_growth": {"left_on_each_nm2": {"F*": 18, "Cl*": 6.6, "H*": 2.0}, "most_limiting_step": "None was confirmed. Making 2 H* → H2* ten times faster both ways raises the growth a few cycles later from 3.4e-05 to 0.00012, the most of 31 tried that pile up no residue, but that gain fades. Over the last 20 of 200 more cycles the mean growth is 8.4e-06 with that haste, and 2.9e-05 without. No other step was followed so long."}}, "RPBE": {"outcomes": {"50 to 650 °C": "no growth of NbSi2"}, "°C": [100, 150, 200, 250, 300, 350, 400], "Nb in a cycle": [0, 0, -0.0054, 0, 0, 0, 0], "Si in a cycle": [0, 0, -0.011, 0, 0, 0, 0], "Nb from the precursor alone": [0, 0, 0, 0, 0, 0, 0], "at_400_°C_where_the_cycles_give_no_growth": {"left_on_each_nm2": {"Si*": 6.2}, "most_limiting_step": "NbF4* → NbF3* + F*, in the dose and purge of NbF5. Its barrier on the bare face is 0.63 eV. Made ten times faster both ways, it raises the growth a few cycles later from 1.3e-06 to 6.1e-06, the most of 26 tried that pile up no residue. Over the last 20 of 200 more cycles the mean growth is 6.1e-06 with that haste, and 1.3e-06 without."}}, "rev-vdW-DF2, if every adsorbate crowds every other": {"50 to 200 °C": "no growth of NbSi2, with solid Nb3Cl8 favoured", "225 °C": "no growth of NbSi2", "250 °C": "etching", "275 to 625 °C": "etching; a dose converts or removes nearly all of the main solid within reach, so the amounts may depend on that assumed depth", "650 °C": "self-limited growth; a dose converts or removes nearly all of the main solid within reach, so the amounts may depend on that assumed depth"}, "rev-vdW-DF2, if a metal atom can join or leave the film with one halogen, as at a kink": {"50 °C": "no growth of NbSi2", "75 °C": "no growth of NbSi2, with solid Nb3Cl7 favoured", "100 to 175 °C": "no growth of NbSi2", "200 °C": "no growth of NbSi2; a dose converts or removes nearly all of the main solid within reach, so the amounts may depend on that assumed depth", "225 to 375 °C": "etching; a dose converts or removes nearly all of the main solid within reach, so the amounts may depend on that assumed depth", "400 to 650 °C": "self-limited growth; a dose converts or removes nearly all of the main solid within reach, so the amounts may depend on that assumed depth"}}, "one_simulated_cycle": {"about": "Cycle 4 of rev-vdW-DF2's simulation at 325 °C, on each nm². Only the largest amounts are given.", "doses": [{"dose": "NbF5", "gases_given_off_less_taken_up": {"SiF4(g)": 6.6, "NbF5(g)": -6.4, "NbF4(g)": 0.087, "SiF2(g)": 0.065, "SiClF3(g)": 0.013}, "left_after_its_purge": {"NbF*": 2.8, "NbCl*": 2.5, "F*": 1.9, "Cl*": 1.7, "NbCl3*": 0.38, "NbCl2*": 0.061}, "change_in_solids": {"NbSi2(s)": -5.0, "Nb5Si3(s)": 1.1, "Nb3Si2(s)": 0.038}}, {"dose": "SiH2Cl2", "gases_given_off_less_taken_up": {"SiH2Cl2(g)": -4700, "SiCl2(g)": 4200, "H2(g)": 4100, "SiH3Cl(g)": 270, "SiHCl3(g)": 140, "HCl(g)": 140, "NbCl5(g)": 2.6}, "left_after_its_purge": {"Cl*": 5.3, "SiCl*": 0.063}, "change_in_solids": {"NbSi2(s)": 8.1, "Nb5Si3(s)": -1.1, "Nb3Si2(s)": -0.037}}]}, "simulated_window_up_to_400_°C": {"rev-vdW-DF2": "225 to 400 °C", "r²SCAN+rVV10": "250 to 400 °C", "optB88-vdW": "250 to 400 °C", "RPBE": "none", "agreement": "The functionals disagree on whether there is one.", "rev-vdW-DF2, if every adsorbate crowds every other": "none", "rev-vdW-DF2, if a metal atom can join or leave the film with one halogen, as at a kink": "400 °C", "self-limited growth, without the window's other conditions": {"rev-vdW-DF2": "125 to 400 °C", "r²SCAN+rVV10": "175 to 400 °C", "optB88-vdW": "125 to 400 °C", "RPBE": "none"}}}